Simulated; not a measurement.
{"formula": "Na2Cr2SiS6", "space_group": "C2/m", "property": "orbital make-up of the electronic states", "method": {"name": "r²SCAN, with Löwdin's projections of the states", "program": "our DFT code", "known_error": "In our tests on 61 crystals, our DFT code and VASP agreed within 0.05 eV on a centre and 1 point on a share nine times in ten, but another choice of orbitals often changes a share by 10 to 60% of itself, and typically moves a centre by 0.1 eV, or by 0.3 for an early metal's d and 0.7 for a metal's p."}, "notes": ["Our DFT code projects the states on free atoms' orbitals, made orthogonal by Löwdin's method, and our own script averages over energy, so counts and shares are approximate.", "A shell's centre is the mean energy of the middle 80% of its filled states, over all its element's atoms, and its marks are the means around their 10% and 90% points. Its count includes its share of the bonds, so a formally empty shell has one too.", "Energies are from the valence-band top, and states are counted down to −17 eV. A shell may have gaps between its marks, so its centre is a mean and needn't be a level. Weight in a distant band can pull a mark far out, and the centre too.", "The shares of the highest filled and the lowest empty state are means over any states that are degenerate with them. Those within 0.3 eV can differ, since a flatter band nearby can outweigh that state.", "The rest of the states lies in shells that aren't named, such as most elements' outer s, or in no orbital, as between the atoms. Most metals' empty p shells aren't projected on, so their neighbours' counts and shares take in part of that weight.", "The remaining notes are on the crystal's structure and ground state.", "r²SCAN can choose the wrong magnetic order, or give one to a crystal that really has none."], "caution": "The crystal's structure or ground state is in some doubt; see the notes after the results.", "structure": {"cell": {"a": 6.035, "b": 10.353, "c": 6.952, "beta": 106.87}, "sites": [["Na", "4g", 0, 0.1708, 0], ["Cr", "4h", 0, 0.3343, 0.5], ["Si", "2c", 0, 0, 0.5], ["S", "4i", 0.2504, 0, 0.305], ["S", "8j", 0.2263, 0.1614, 0.6932]], "relaxed_in": "r²SCAN", "starting_structure": "a calculated one from the Alexandria database"}, "values": {"filled_shells": {"Cr 3d": {"electrons_per_atom": 4.7, "centre_eV": -1.8, "lower_mark_eV": -5.1, "upper_mark_eV": -0.4}, "Si 3p": {"electrons_per_atom": 2.2, "centre_eV": null, "lower_mark_eV": null, "upper_mark_eV": -2.2}, "S 3p": {"electrons_per_atom": 4.8, "centre_eV": -2.58, "lower_mark_eV": -5.0, "upper_mark_eV": -0.7}}, "shares_within_0.3_eV_of_the_valence_band_top_percent": {"S 3p": 62, "Cr 3d": 34, "Si 3p": 1, "the rest": 3}, "shares_within_0.3_eV_of_the_conduction_band_bottom_percent": {"Cr 3d": 53, "S 3p": 25, "Si 3p": 1, "the rest": 21}, "shares_of_the_highest_filled_state_percent": {"S 3p": 88, "Cr 3d": 7, "Si 3p": 2, "the rest": 3}, "shares_of_the_lowest_empty_state_percent": {"Cr 3d": 56, "S 3p": 16, "Si 3p": 1, "the rest": 27}}, "ground_state": {"method": "r²SCAN", "program": "our DFT code", "energy_above_hull_meV_per_atom": 17, "magnetic_order": "antiferromagnetic"}, "notes_on_the_results": {"notes": ["Part of Si 3p lies far down, among the s bands, which pull its lower mark down to −12.9 eV, and can pull its centre too, which comes out at −7.14 eV, so neither is given as a value.", "The remaining notes are on the crystal's structure and ground state.", "Without a U, the gap in r²SCAN of a compound with moments on an open d shell can be several times too narrow."]}, "run_times": {"this_property": ["Our DFT code, r²SCAN single point with density of states (22 atoms, 60 k-points, 540-point k-mesh for the density of states, spin-polarised): 3.3 min on 16 vCPUs (Intel Xeon)."]}}